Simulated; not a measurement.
{"formula": "PuFeC2", "space_group": "P4/nmm", "property": "magnetic ground state among collinear orders", "method": {"name": "r²SCAN", "program": "dft", "known_error": "On compounds of Ce, Yb and the actinides in our tests, it told rightly whether a magnet has a net moment or is an antiferromagnet in 29 of 41, and gave moments to 30 of 43 that have no magnetic order."}, "notes": ["The moments are spins alone, and a site's is that within a sphere whose radius is about 0.4 of its atom's shortest bond.", "A label such as C1 counts that element's sites, in the structure's order.", "The values with spin–orbit coupling rest on a further run, with no atom moved and the spins started along c. All the others leave it out. A small change in an actinide's spin doesn't show that the coupling matters little.", "A real form can lie above another if it is made at high pressure or temperature. DFT can also misrank two forms, as r²SCAN puts rutile above anatase, and hcp Co above bcc.", "r²SCAN puts the magnetic metals Cr, Fe and Co too low in energy beside many of their compounds, so one that has been made can seem unstable, most of all where that element is among its competing phases.", "A partly filled 5f shell has several states in r²SCAN, and a calculation can end in one that is up to 0.1 eV per atom above the lowest, with another gap and another ranking of the magnetic orders. In our tests, r²SCAN's volumes for metals with moments on plutonium ran from 6% too small to 10% too large.", "The moments on plutonium are the spins alone, without the orbital moment, which opposes the spin and is usually as large or larger. The real moments on plutonium, and their order, may be quite different, and in many such metals they vanish. With five 5f electrons plutonium's real moment is about 1 μB at most, and with six it is zero, so a larger spin here doesn't mean a larger real moment.", "The fillings of the 5f orbitals in these states weren't compared, so some of the difference between them may not be a coupling of the spins.", "Plain r²SCAN's moments in the antiferromagnetic metals that we tested were about right where the measured ones are large, but 1 to 2 μB too high where those are about 2 μB or less. Plain r²SCAN also gives moments, small or large, to many metals that have no magnetic order.", "DFT can miss strong correlation in the 5f bands of plutonium, so the real states at the Fermi level may be quite different."], "caution": "Some of these results are doubtful; see the notes after them.", "structure": {"origin_choice": 2, "cell": {"a": 3.53, "c": 7.599}, "sites": [["Pu", "2c", 0.25, 0.25, 0.3325], ["Fe", "2a", 0.75, 0.25, 0], ["C", "2c", 0.25, 0.25, 0.646], ["C", "2c", 0.25, 0.25, 0.8343]], "relaxed_in": "r²SCAN", "starting_structure": "a calculated one from the Materials Project"}, "values": {"magnetic_order": "antiferromagnetic", "kind_of_order_is_decided_in_this_method": true, "net_moment_μB_per_formula_unit": 0.0, "site_moments_μB": {"Pu": [4.02, -4.02], "Fe": [2.36, -2.36], "C1": [0.05, -0.05]}, "with_spin_orbit": {"sizes_of_spin_moments_μB": {"Pu": 3.76, "Fe": 2.34}}, "without_it_on_the_same_k_points": {"sizes_of_spin_moments_μB": {"Pu": 4.02, "Fe": 2.36}}, "list_of_orders_from_another_structure_or_filling": [{"order": "the ground state's order (spins opposed in half of the Fe–Fe pairs at 2.46 Å, 3/4 of the Fe–Pu pairs at 3.06 Å, half of the Pu–Pu pairs at 3.58 Å and 1/4 of the Fe–Pu pairs at 5.41 Å)", "energy_meV_per_magnetic_atom": -42}, {"order": "spins opposed in none of the Fe–Fe pairs at 2.46 Å, all of the Fe–Pu pairs at 3.06 Å, all of the Pu–Pu pairs at 3.58 Å and none of the Fe–Pu pairs at 5.41 Å", "energy_meV_per_magnetic_atom": -22}, {"order": "spins opposed in half of the Fe–Fe pairs at 2.46 Å, 3/4 of the Fe–Pu pairs at 3.06 Å, half of the Pu–Pu pairs at 3.58 Å and 3/4 of the Fe–Pu pairs at 5.41 Å", "energy_meV_per_magnetic_atom": -9.4}, {"order": "parallel spins", "energy_meV_per_magnetic_atom": 0}, {"order": "Fe opposed to Pu (spins opposed in none of the Fe–Fe pairs at 2.46 Å, all of the Fe–Pu pairs at 3.06 Å, none of the Pu–Pu pairs at 3.58 Å and all of the Fe–Pu pairs at 5.41 Å)", "energy_meV_per_magnetic_atom": 16.2}, {"order": "spins opposed in all of the Fe–Fe pairs at 2.46 Å, half of the Fe–Pu pairs at 3.06 Å, none of the Pu–Pu pairs at 3.58 Å and half of the Fe–Pu pairs at 5.41 Å", "energy_meV_per_magnetic_atom": 80}]}, "ground_state": {"method": "r²SCAN", "program": "dft", "energy_above_hull_meV_per_atom": 90}, "notes_on_the_results": {"notes": ["By their coarse meshes of k-points, the list's energies can be several meV off.", "The runs in the list of orders had another structure, spin state or filling of the orbitals than the ground state, so their energies don't measure the coupling of its spins.", "Another structure of this formula, one built by analogy in space group Amm2, lies 20 meV per atom below the crystal.", "Spins are opposed in half of the Fe–Fe pairs at 2.50 Å and in 3/4 of the Fe–Pu pairs at 3.08 Å.", "This is the lowest state found from 18 collinear starts. The list's distances and energies, per Pu or Fe atom, are from rougher runs with fewer k-points, on the structure to which parallel spins first relaxed. With the two compared states relaxed and with the full k-points, this state lies 30 meV per Pu or Fe atom below parallel spins. The list leaves out further states, from +7.7 up.", "Parallel spins gain 33 meV per Pu or Fe atom by a distortion that changes the crystal's symmetry, to which an opposed order led, and the comparison allows for that. Much of that gain may come from another filling of the f orbitals, and not from the atoms' moves.", "In its magnetic order, a distortion strains the crystal by up to 2.0% and shifts atoms by up to 0.04 Å, which is averaged out in the structure that is given."]}}